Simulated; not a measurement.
{"material": "amorphous SiO₂/largely crystalline HfO₂ with an oxide layer of 75% Li and 25% Mo", "family": "dipole layers between amorphous silica and largely crystalline hafnia", "design": {"dopant": "Mo", "codopant": "Li", "share": 75}, "added_cations_1e14_per_cm2": {"Li": 5.44, "Mo": 1.81}, "method": "Learned potentials made this structure. NEP89 quenched the two films, and PET-MAD relaxed them, and then, with every mass set to 25 u, melted the middle of the stack at 5000 K, held it at 3200 K for 4.5 ps, cooled it to 1400 K in 9 ps and then to 100 K, and relaxed it. r²SCAN at 500 eV (PAW, Γ point, dipole correction) then relaxed it for up to 12 steps, towards 0.12 eV/Å. Atoms tagged 0 stayed where the potentials put them, and those tagged 2 moved as one body. The undoped stacks' and crystalline oxides' values were calculated beforehand in the DFT code, with the same PAW files. A threshold shift is the vacuum step of a blank, which is the same stack with a layer of HfO₂, less this stack's.", "check_against_measurements": "This method missed its check: for six elements, differences between mean shifts were 0.32 V off, where 0.25 was allowed and predicting no change gives 0.44. That supports a large change's direction, and not its size. The other quantities are unchecked. No measured shift was compared for Li. No measured shift was compared for Mo.", "limits": "There is no silicon channel, gate metal or fixed charge, and the layer was put at the interface by hand. The potentials have no explicit long-range electrostatics. PET-MAD's energies favour large dipoles more than r²SCAN's do, so it probably exaggerates differences between layers. The slab's free faces can set its gap. The melt's height is fixed by an assumed volume for each oxide, which the added thickness mostly repeats.", "note": "This is one small glass. Its step scatters from glass to glass by 0.6 to 1.2 V, depending on the layer, so only the mean of many is a prediction. A state's shares are as the DFT code divides it among the atoms, and another division would give other shares.", "zero_of_the_shifts": "The blank only adds HfO₂ to HfO₂, which should shift nothing, yet its vacuum step lies 0.26 ± 0.05 V from that of the stack with no layer, for an unknown cause. So the zero of these shifts is unsure by about that much, and those from the blank were mostly more negative than the measured ones.", "threshold_shift_of_all_cells_V": {"mean": -0.818, "standard_error": 0.082, "cells": 128, "mean_from_the_stack_with_no_layer": -0.553}, "r2SCAN": {"vacuum_step_hafnia_less_silica_eV": -1.421, "slab_gap_eV": 2.765, "highest_filled_state_shares": {"O": 0.95, "Si": 0.04, "Hf": 0.0, "Li": 0.01, "Mo": 0.0}, "lowest_empty_state_shares": {"O": 0.39, "Si": 0.0, "Hf": 0.03, "Li": 0.01, "Mo": 0.57}, "threshold_shift_V": -0.197, "largest_force_left_eV_per_angstrom": 0.093, "dopants": {"Li": {"effective_coordination_number": 2.94, "oxygen_bond_angstrom": 1.931, "share_of_its_oxygens_on_Si": 0.44, "share_of_its_oxygens_on_Hf": 0.31}, "Mo": {"effective_coordination_number": 3.81, "oxygen_bond_angstrom": 1.781, "share_of_its_oxygens_on_Si": 0.0, "share_of_its_oxygens_on_Hf": 0.56}}, "Si_O_Si_bridges": 47, "oxygens_on_one_Si": 3, "O_O_bonds": 0}, "structure_from_the_learned_potentials": {"cell_angstrom": [10.5, 10.5, 29.0], "elements": "O O O O O O Si Si O Si Si O Si Si O O O Si O O O O O Si O Si O O O O O O Si O O Si Si Si O Si O O O O Si O O O Si O O Si Si Si O Si O O O Si O Si O O O Si O O O Si O O O Hf O Hf O O Hf O O O O O Hf Hf O O O O O O Hf O Hf O O O O Hf O O O O O O Hf Hf Hf Hf O O Hf O O O Hf Hf O O O Hf O O O Hf Hf Hf O Hf O O O Hf Hf O O Hf O O O O O Hf O Li O O Li O Mo Li O Mo O Li Li Li O O O", "tags": "01001011010111000000111110000110010111011001010100001110001000111111111121122112221212221211211211112221111212112222212221212222212112111211211111111111111111111", "positions_angstrom": [[6.141, 8.973, 7.758], [10.199, 3.655, 12.688], [9.391, 1.949, 9.518], [10.166, 5.298, 6.712], [0.844, 7.669, 10.306], [6.963, 2.756, 8.871], [8.345, 3.196, 9.626], [6.338, 1.857, 13.577], [1.742, 6.793, 5.94], [4.39, 8.757, 10.977], [8.683, 5.002, 7.318], [9.156, 0.329, 11.594], [8.568, 3.72, 12.695], [4.494, 0.098, 14.73], [5.403, 3.307, 6.913], [3.148, 7.397, 8.117], [1.824, 9.548, 8.441], [3.17, 6.574, 6.712], [3.683, 3.306, 8.891], [4.172, 9.455, 9.508], [5.908, 9.057, 11.461], [0.076, 8.949, 16.085], [9.032, 6.725, 11.336], [3.235, 3.496, 10.429], [4.343, 7.15, 10.588], [0.199, 6.823, 6.463], [8.494, 9.266, 7.034], [4.538, 7.1, 5.984], [6.724, 8.22, 5.463], [3.43, 2.15, 11.327], [0.915, 5.942, 12.331], [7.877, 6.436, 7.097], [0.592, 8.653, 9.028], [1.707, 3.999, 10.746], [10.077, 9.801, 9.512], [9.048, 0.409, 10.001], [0.065, 7.21, 11.655], [6.6, 9.383, 12.945], [7.638, 0.006, 9.272], [7.66, 6.487, 12.186], [5.327, 9.36, 14.086], [3.407, 5.007, 6.964], [8.854, 4.558, 8.892], [10.375, 8.522, 12.581], [5.357, 8.448, 6.401], [7.73, 2.7, 13.678], [4.016, 9.436, 6.743], [3.419, 0.994, 13.754], [8.147, 7.855, 6.252], [7.968, 3.675, 6.633], [6.979, 1.038, 6.925], [7.304, 10.127, 7.746], [3.517, 2.413, 12.937], [5.151, 5.826, 10.332], [3.547, 4.542, 16.092], [4.506, 4.257, 7.88], [0.11, 7.644, 7.864], [5.345, 5.358, 8.793], [7.068, 7.652, 13.085], [3.329, 9.028, 8.192], [9.567, 7.525, 5.484], [6.842, 2.643, 7.261], [8.037, 3.44, 11.19], [6.365, 0.628, 12.597], [0.292, 0.226, 13.714], [9.611, 9.982, 12.949], [4.295, 4.602, 11.039], [3.272, 8.964, 12.092], [6.545, 5.848, 11.151], [1.149, 4.31, 12.27], [5.713, 1.246, 15.009], [2.336, 3.558, 13.208], [10.37, 3.741, 23.535], [3.462, 9.575, 17.994], [10.409, 8.048, 19.55], [10.368, 10.432, 22.01], [5.119, 9.314, 21.722], [6.921, 5.5, 19.844], [5.109, 7.001, 19.453], [5.118, 6.592, 21.523], [5.119, 4.062, 21.713], [6.866, 3.742, 23.533], [1.179, 5.9, 17.587], [8.618, 9.317, 21.717], [5.168, 1.67, 19.444], [6.868, 5.18, 22.003], [10.371, 6.548, 23.475], [10.366, 1.298, 23.487], [3.399, 2.715, 19.584], [1.617, 9.312, 21.718], [10.382, 5.484, 19.852], [5.081, 5.592, 18.045], [1.618, 7.84, 23.107], [3.4, 0.217, 19.721], [3.451, 4.18, 18.137], [8.619, 4.067, 21.721], [6.898, 8.035, 19.785], [10.366, 0.257, 19.856], [10.363, 2.785, 19.652], [6.93, 9.506, 18.354], [5.126, 1.341, 21.526], [8.618, 6.594, 21.52], [3.365, 8.988, 23.537], [6.895, 2.796, 19.616], [3.169, 5.449, 19.753], [1.587, 3.27, 17.894], [6.896, 4.35, 18.156], [1.618, 2.593, 23.112], [8.627, 6.925, 19.416], [5.118, 7.841, 23.11], [8.627, 5.611, 17.871], [5.192, 3.078, 17.814], [10.37, 5.178, 22.004], [3.369, 6.545, 23.479], [1.623, 6.589, 21.521], [10.367, 8.989, 23.534], [3.368, 10.426, 22.009], [10.307, 9.555, 18.144], [6.868, 6.548, 23.478], [6.869, 8.99, 23.536], [8.619, 1.346, 21.526], [1.603, 1.657, 19.363], [1.62, 4.06, 21.717], [3.354, 8.036, 19.602], [3.37, 3.739, 23.534], [3.369, 5.178, 22.004], [8.618, 7.844, 23.105], [5.12, 2.594, 23.108], [3.371, 1.297, 23.478], [8.632, 1.69, 19.401], [1.614, 1.34, 21.529], [5.213, 8.465, 17.988], [8.541, 8.32, 17.87], [6.869, 10.432, 22.011], [10.306, 4.273, 18.233], [8.63, 3.128, 17.806], [6.584, 5.053, 16.05], [8.619, 2.594, 23.112], [5.376, 0.425, 17.879], [1.493, 0.349, 17.829], [6.873, 1.299, 23.486], [10.062, 6.295, 15.511], [4.486, 7.25, 15.966], [1.649, 6.934, 19.386], [8.614, 0.318, 17.903], [1.926, 10.072, 12.718], [1.774, 8.286, 17.732], [6.913, 0.256, 19.927], [8.222, 6.112, 15.906], [4.746, 5.762, 13.808], [0.858, 7.295, 16.086], [3.551, 7.609, 13.473], [8.0, 5.183, 13.153], [4.881, 5.653, 15.555], [2.037, 7.311, 14.849], [5.831, 1.77, 16.692], [1.065, 0.066, 15.361], [5.514, 4.636, 12.595], [5.081, 2.926, 13.224], [3.59, 10.167, 15.981], [8.139, 9.733, 13.603]]}, "structure_after_r2SCAN": {"cell_angstrom": [10.5, 10.5, 29.0], "elements": "O O O O O O Si Si O Si Si O Si Si O O O Si O O O O O Si O Si O O O O O O Si O O Si Si Si O Si O O O O Si O O O Si O O Si Si Si O Si O O O Si O Si O O O Si O O O Si O O O Hf O Hf O O Hf O O O O O Hf Hf O O O O O O Hf O Hf O O O O Hf O O O O O O Hf Hf Hf Hf O O Hf O O O Hf Hf O O O Hf O O O Hf Hf Hf O Hf O O O Hf Hf O O Hf O O O O O Hf O Li O O Li O Mo Li O Mo O Li Li Li O O O", "tags": "01001011010111000000111110000110010111011001010100001110001000111111111121122112221212221211211211112221111212112222212221212222212112111211211111111111111111111", "positions_angstrom": [[6.141, 8.973, 7.758], [10.247, 3.684, 12.682], [9.391, 1.949, 9.518], [10.166, 5.298, 6.712], [0.886, 7.695, 10.31], [6.963, 2.756, 8.871], [8.346, 3.198, 9.626], [6.409, 1.984, 13.579], [1.742, 6.793, 5.94], [4.44, 8.802, 10.984], [8.683, 5.002, 7.318], [9.116, 0.318, 11.576], [8.622, 3.807, 12.676], [4.604, 0.284, 14.785], [5.403, 3.307, 6.913], [3.148, 7.397, 8.117], [1.824, 9.548, 8.441], [3.17, 6.574, 6.712], [3.683, 3.306, 8.891], [4.172, 9.455, 9.508], [5.943, 9.193, 11.455], [0.327, 9.48, 16.233], [9.044, 6.823, 11.274], [3.253, 3.528, 10.43], [4.427, 7.203, 10.582], [0.199, 6.823, 6.463], [8.494, 9.266, 7.034], [4.538, 7.1, 5.984], [6.724, 8.22, 5.463], [3.466, 2.195, 11.344], [0.902, 5.981, 12.332], [7.877, 6.436, 7.097], [0.592, 8.653, 9.028], [1.726, 4.034, 10.743], [10.077, 9.801, 9.512], [9.046, 0.409, 9.987], [0.079, 7.251, 11.646], [6.657, 9.506, 12.93], [7.638, 0.006, 9.272], [7.689, 6.568, 12.149], [5.382, 9.526, 14.09], [3.407, 5.007, 6.964], [8.854, 4.558, 8.892], [10.41, 8.565, 12.58], [5.357, 8.448, 6.401], [7.792, 2.824, 13.694], [4.016, 9.436, 6.743], [3.484, 1.12, 13.822], [8.147, 7.855, 6.252], [7.968, 3.675, 6.633], [6.979, 1.038, 6.925], [7.304, 10.127, 7.746], [3.567, 2.494, 12.942], [5.18, 5.854, 10.327], [3.774, 5.055, 16.227], [4.506, 4.257, 7.88], [0.11, 7.644, 7.864], [5.345, 5.358, 8.793], [7.106, 7.759, 13.024], [3.329, 9.028, 8.192], [9.567, 7.525, 5.484], [6.842, 2.643, 7.261], [8.069, 3.476, 11.19], [6.456, 0.747, 12.61], [0.344, 0.302, 13.602], [9.633, 10.027, 12.929], [4.299, 4.652, 11.039], [3.363, 9.009, 12.132], [6.573, 5.867, 11.155], [1.183, 4.362, 12.266], [5.826, 1.422, 15.043], [2.383, 3.637, 13.209], [10.593, 4.437, 23.663], [3.67, 10.172, 18.176], [10.637, 8.691, 19.636], [10.591, 11.128, 22.138], [5.341, 10.01, 21.85], [7.131, 6.155, 19.96], [5.338, 7.608, 19.551], [5.34, 7.288, 21.651], [5.342, 4.758, 21.841], [7.089, 4.438, 23.66], [1.518, 6.454, 17.753], [8.841, 10.013, 21.845], [5.37, 2.301, 19.557], [7.091, 5.876, 22.131], [10.594, 7.244, 23.603], [10.589, 1.994, 23.614], [3.619, 3.382, 19.737], [1.84, 10.008, 21.846], [10.613, 6.145, 19.98], [5.318, 6.18, 18.135], [1.84, 8.536, 23.235], [3.625, 0.885, 19.899], [3.647, 4.816, 18.278], [8.842, 4.763, 21.849], [7.108, 8.687, 19.904], [10.577, 0.911, 19.976], [10.586, 3.434, 19.81], [7.12, 10.124, 18.464], [5.349, 2.037, 21.654], [8.841, 7.29, 21.648], [3.588, 9.684, 23.665], [7.107, 3.433, 19.743], [3.435, 6.121, 19.894], [1.805, 3.847, 18.036], [7.117, 4.929, 18.289], [1.841, 3.289, 23.239], [8.836, 7.565, 19.526], [5.34, 8.537, 23.238], [8.846, 6.226, 18.006], [5.378, 3.662, 17.932], [10.593, 5.874, 22.132], [3.592, 7.241, 23.607], [1.846, 7.285, 21.649], [10.589, 9.685, 23.662], [3.591, 11.122, 22.137], [10.511, 10.188, 18.254], [7.09, 7.244, 23.606], [7.091, 9.686, 23.663], [8.842, 2.042, 21.654], [1.834, 2.286, 19.502], [1.843, 4.756, 21.845], [3.591, 8.694, 19.755], [3.592, 4.435, 23.662], [3.592, 5.874, 22.132], [8.84, 8.54, 23.233], [5.343, 3.29, 23.236], [3.594, 1.993, 23.606], [8.856, 2.323, 19.518], [1.837, 2.036, 21.656], [5.428, 9.029, 18.078], [8.74, 8.95, 17.994], [7.091, 11.128, 22.138], [10.546, 4.885, 18.386], [8.877, 3.745, 17.955], [6.876, 5.451, 16.167], [8.842, 3.29, 23.24], [5.494, 1.015, 18.0], [1.764, 0.913, 18.012], [7.096, 1.995, 23.614], [10.373, 6.788, 15.706], [4.911, 7.687, 15.904], [1.887, 7.572, 19.527], [8.84, 0.938, 18.031], [1.854, 9.888, 12.664], [2.045, 8.833, 17.849], [7.114, 0.904, 20.027], [8.525, 6.534, 16.06], [5.011, 5.959, 13.891], [1.152, 7.836, 16.25], [4.005, 8.01, 13.715], [8.102, 5.289, 13.115], [5.186, 6.04, 15.632], [2.314, 7.859, 15.0], [5.564, 2.3, 16.654], [1.181, 0.398, 15.178], [5.512, 4.754, 12.622], [5.132, 3.021, 13.206], [3.777, 10.471, 16.105], [8.187, 9.8, 13.646]]}, "run_times": ["melt and quench of 2 cells with the learned potential PET-MAD, 64 runs (161 atoms): 2,026 to 5,312 s each on 4 vCPUs (AMD EPYC, Intel Xeon).", "r²SCAN relaxation, 128 runs (161 atoms): 101 to 1,311 s each on 16 vCPUs (AMD EPYC, Intel Xeon).", "HSE06 single point, 4 runs (161 atoms): 416 to 1,036 s each on 16 vCPUs (AMD EPYC, Intel Xeon)."]}